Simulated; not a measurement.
{"formula": "TiF3", "space_group": "R-3c", "property": "relaxed structure and ground state", "method": {"name": "r²SCAN", "program": "VASP 6.6.1", "in_general": "The crystal is relaxed with density functional theory in VASP, a plane-wave PAW code, using r²SCAN, a meta-GGA functional, with spin. DFT starts from a learned potential's guess (PET-MAD or PET-OMat) where that lies near the starting structure, and from the starting structure too where the guess goes far. A few collinear magnetic orders are tried wherever a moment survives, and the relaxation keeps the starting symmetry unless such an order lowers it. All this is at 0 K, for perfectly ordered crystals, without zero-point energy, spin–orbit coupling, a Hubbard U or long-range dispersion forces. VASP gives the energies, forces and stresses, and our own optimiser moves the atoms and the cell, with the stress corrected for the finite cutoff."}, "values": {"volume_Å3_per_atom": 14.39, "density_g_per_cm3": 3.03, "formation_energy_eV_per_atom": -3.669, "cohesive_energy_eV_per_atom": 5.46, "band_gap_eV": 0.15, "least_direct_gap_eV": 0.39, "magnetic_order": "ferromagnetic", "net_spin_moment_μB_per_formula_unit": 1.0, "largest_atomic_spin_moment_μB": 0.71}, "structure": {"cell": {"a": 5.428, "c": 13.531}, "sites": [["Ti", "6b", 0, 0, 0], ["F", "18e", 0.4325, 0, 0.25]], "relaxed_in": "r²SCAN", "starting_structure": "a measured one from the Crystallography Open Database", "before_relaxation": {"space_group": "R-3c", "cell": {"a": 5.434, "c": 13.642}, "sites": [["Ti", "6b", 0, 0, 0], ["F", "18e", 0.4397, 0, 0.25]]}}, "measured": ["Measured at an unlisted temperature: a = 5.434 Å and c = 13.642 Å (Hoppe and Becker, Zeitschrift für anorganische und allgemeine Chemie 568, 126, 1989; COD 1540115). The relaxed volume is 1.0% smaller. In the measured cell, the relaxed fractional coordinates put every atom within 0.04 Å of its measured place."], "notes_on_the_results": {"notes": ["Relaxed TiF₃: space group R-3c, 8 atoms in the primitive cell, 14.39 Å³ per atom, 3.03 g/cm³", "Neighbours: Ti has 6 F at 1.96 Å [TiF₆ octahedron]. F has 2 Ti at 1.96 Å (159° apart). The shortest Ti–Ti distance is 3.86 Å.", "DFT ends in this structure both from the starting structure and from a learned potential's guess.", "Formation energy: −3.669 eV per atom, from ω-Ti (space group P6/mmm, lower in r²SCAN than its usual form) and F₂ molecules.", "Cohesive energy: 5.46 eV per atom, from free atoms. The elements' own are Ti 4.67, F 0.84.", "Magnetism: ferromagnetic, with a net moment of 1.00 μB per formula unit (μ₀M = 0.203 T). The pairs that F bridges at over 140° are Ti–F–Ti at 3.86 Å (159°). The moments within atomic spheres, whose radii are about 0.4 of each atom's shortest bond and so grow with it, are Ti 0.71 μB.", "This is the lowest state found from 12 collinear starts. On one structure close to the final one, rougher runs with fewer k-points give the states these energies in meV per Ti, by the share of Ti–Ti pairs that are opposed: parallel, 0; 1/3 at 3.87 Å, +25; 2/3 at 3.87 Å, +54; half at 3.87 Å, +68; all at 3.87 Å (0.5 μB on Ti), +208. With each relaxed and with the full k-points, the best other state lies 11.2 meV per Ti higher.", "Parallel spins gain 69 meV per Ti by a distortion that changes the crystal's symmetry, to which an opposed order led, and the comparison allows for that.", "That distortion strains the crystal by up to 0.7% and shifts atoms by up to 0.10 Å, which is averaged out in the structure above. Before that averaging, Ti has 6 F (2 at 1.92, 2 at 1.97 and 2 at 2.00 Å).", "Band gap (r²SCAN): 0.15 eV, indirect, from the zone-boundary point k = (0, 0.5, 1) to Γ. Both edges belong to the majority spin. The least direct gap within one spin is 0.39 eV, at the zone-boundary point k = (0, 0.5, 1). Here k is in the reciprocal axes of the conventional cell."]}, "run_times": {"this_calculation": ["VASP, r²SCAN single point, 18 runs (light settings): from 49 s (8 atoms, 5×5×5 k-mesh) to 61 min (16 atoms, 64 k-points, spin-polarised) on 4 vCPUs, summing to 4.0 h.", "VASP, r²SCAN single point, 7 runs (spin-polarised): from 3.7 min (8 atoms, 192 k-points) to 75 min (16 atoms, 216 k-points) on 16 vCPUs, summing to 3.0 h.", "The learned potential PET-OMat, finite-difference Hessian to precondition DFT's relaxation, 11 runs: from 8 s (8 atoms) to 14 s (16 atoms) on 4 vCPUs, summing to 1.9 min.", "VASP, r²SCAN relaxation, 9 runs (spin-polarised): from 2.8 min (8 atoms, 7×7×7 k-mesh, 2 steps) to 2.5 h (16 atoms, 96 k-points, 20 steps) on 16 vCPUs, summing to 6.3 h.", "VASP, r²SCAN relaxation (8 atoms, 4×4×4 k-mesh, spin-polarised, 7 steps): 10 min on 4 vCPUs (Intel Xeon).", "VASP, r²SCAN relaxation, unconverged (16 atoms, 36 k-points, spin-polarised, 26 steps): 2.3 h on 16 vCPUs (AMD EPYC).", "VASP, r²SCAN single point with band energies (8 atoms, 192 k-points, bands at 292 k-points, spin-polarised): 7.5 min on 16 vCPUs (Intel Xeon).", "Together these used 205 vCPU-hours."]}}